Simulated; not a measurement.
{"formula": "TiFe6P4", "space_group": "P-6m2", "property": "Bader charges", "method": {"name": "r²SCAN, with Bader's analysis of the density", "program": "our DFT code", "known_error": "In our tests on over 100 crystals, our DFT code's and VASP's mean charges of an element differed by 0.01 e in the median, and by about 0.3 e at most, in perchlorates, where our DFT code's match a calculation with all the electrons."}, "notes": ["Sites are numbered by element in the order of the structure's list, and are given only where an element's atoms differ by 0.05 e or more.", "A Bader charge is not an oxidation state: in a salt it's usually smaller, and in an alloy it also counts how the atoms share the space.", "Our own script averages the atoms' charges, and gives any maximum of the density on a bond between two like atoms of a non-metal or metalloid to those atoms.", "Electrons between the atoms, as in an electride, count as an atom's unless the density has a maximum there.", "The remaining notes are on the crystal's structure and ground state.", "r²SCAN puts the magnetic metals Cr, Fe and Co too low in energy beside many of their compounds, so one that has been made can seem unstable, most of all where that element is among its competing phases.", "r²SCAN can give a metal moments that are too large, or that the real one lacks, and can choose the wrong order."], "caution": "The crystal's structure or ground state is in some doubt; see the notes after the results.", "structure": {"cell": {"a": 6.518, "c": 3.476}, "sites": [["Ti", "1a", 0, 0, 0], ["Fe", "3j", 0.5408, 0.4592, 0], ["Fe", "3k", 0.2011, 0.7989, 0.5], ["P", "1c", "1/3", "2/3", 0], ["P", "3k", 0.8213, 0.1787, 0.5]], "relaxed_in": "r²SCAN", "starting_structure": "a guess, made by putting other elements into another crystal's structure, and relaxing or resizing it with learned potentials"}, "values": {"mean_charges_e": {"Ti": 1.51, "Fe": 0.34, "P": -0.88}, "charges_of_unlike_sites_e": {"Fe1": 0.48, "Fe2": 0.19}, "mean_basin_volumes_Å3": {"Ti": 9.9, "Fe": 10.0, "P": 14.5}}, "ground_state": {"method": "r²SCAN", "program": "our DFT code", "energy_above_hull_meV_per_atom": 56, "magnetic_order": "antiferromagnetic"}, "notes_on_the_results": {"notes": ["The remaining notes are on the crystal's structure and ground state.", "In its magnetic order, a distortion shifts atoms by up to 0.04 Å, which is averaged out in the structure that is given."]}, "run_times": {"this_property": ["Our DFT code, r²SCAN single point with Bader charges (22 atoms, 448 k-points, spin-polarised): 95 s on 16 vCPUs (AMD EPYC)."]}}